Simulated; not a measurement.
{"formula": "SiO2", "space_group": "I-43m", "property": "orbital make-up of the electronic states", "method": {"name": "r²SCAN, with Löwdin's projections of the states", "program": "our DFT code", "known_error": "In our tests on 61 crystals, our DFT code and VASP agreed within 0.05 eV on a centre and 1 point on a share nine times in ten, but another choice of orbitals often changes a share by 10 to 60% of itself, and typically moves a centre by 0.1 eV, or by 0.3 for an early metal's d and 0.7 for a metal's p."}, "notes": ["Our DFT code projects the states on free atoms' orbitals, made orthogonal by Löwdin's method, and our own script averages over energy, so counts and shares are approximate.", "A shell's centre is the mean energy of the middle 80% of its filled states, over all its element's atoms, and its marks are the means around their 10% and 90% points. Its count includes its share of the bonds, so a formally empty shell has one too.", "What a shell has below the lowest energy that is counted, as in the 2s bands of N, O and F, is left out, so its count can be short.", "Energies are from the valence-band top, and states are counted down to −12 eV. A shell may have gaps between its marks, so its centre is a mean and needn't be a level. Weight in a distant band can pull a mark far out, and the centre too.", "The shares of the highest filled and the lowest empty state are means over any states that are degenerate with them. Those within 0.3 eV can differ, since a flatter band nearby can outweigh that state.", "The remaining notes are on the crystal's structure and ground state.", "The gap in r²SCAN is typically 20 to 30% too narrow, by our tests."], "caution": "Some of these results are doubtful; see the notes after them.", "structure": {"cell": {"a": 8.774}, "sites": [["Si", "12d", 0.25, 0.5, 0], ["O", "24g", 0.1452, 0.1452, 0.4597]], "relaxed_in": "r²SCAN", "starting_structure": "a calculated one from the Materials Project"}, "values": {"filled_shells": {"Si 3p": {"electrons_per_atom": 0.9, "centre_eV": -4.48, "lower_mark_eV": -6.7, "upper_mark_eV": -1.6}, "O 2p": {"electrons_per_atom": 5.2, "centre_eV": -2.63, "lower_mark_eV": -6.7, "upper_mark_eV": -0.4}}, "shares_within_0.3_eV_of_the_valence_band_top_percent": {"O 2p": 98, "the rest": 1}, "shares_within_0.3_eV_of_the_conduction_band_bottom_percent": {"Si 3p": 6, "O 2p": 2, "the rest": 92}, "shares_of_the_highest_filled_state_percent": {"O 2p": 99, "the rest": 1}, "shares_of_the_lowest_empty_state_percent": {"O 2p": 2, "the rest": 98}}, "ground_state": {"method": "r²SCAN", "program": "our DFT code", "energy_above_hull_meV_per_atom": 16, "magnetic_order": "none"}, "notes_on_the_results": {"notes": ["The rest of the states lies in shells that aren't named, such as most elements' outer s, or in no orbital, as between the atoms. At the conduction-band bottom it is so large that the named shells are a poor description.", "The remaining notes are on the crystal's structure and ground state.", "The crystal lies 16 meV per atom above another structure of this formula, a measured one (COD 9005017) in space group P3_221."]}, "run_times": {"this_property": ["Our DFT code, r²SCAN single point with density of states (18 atoms, 4×4×4 k-mesh, 9×9×9 k-mesh for the density of states): 14 s on 16 vCPUs (AMD EPYC)."]}}